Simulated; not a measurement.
{"formula": "Al2CS", "space_group": "P-4m2", "property": "point defect", "of": {"defect": "S on C's site"}, "method": {"name": "HSE06 supercell at one k-point, with the atoms held where r²SCAN left them after a search in PBEsol, and corrected for its size", "program": "VASP 6.6.1, with our DFT code for the band gap and the permittivities, and pydefect 0.10.1 for the correction"}, "notes": ["Charges from +2 to 0 were calculated, in a supercell of 64 atoms whose images lie 10.3 Å apart. There, at one mean-value k-point, away from Γ, VASP relaxed nine defect structures with PBEsol, and then, with r²SCAN, the best at each charge that the defect held. A relaxation stops, often at its first step in the second functional, once it is predicted to gain under 4 meV more in the first or 8 meV in the second, and that gain is counted. One that runs out of steps may have up to 50 meV left. The size correction (after Kumagai and Oba) uses a static permittivity of 9.4 to 11.0 by axis.", "Only the nearest neighbours are listed, so longer bonds may be left out.", "A shallow level's depth isn't the hybrid's own, since the model takes its mass and permittivity from the study in r²SCAN."], "caution": "Some of these results are doubtful; see the notes after them.", "values": {"host_band_gap_eV": 1.19, "stable_charges": [2, 1, 0], "further_charges_may_be_stable": true, "transition_levels": [{"charges": "+2/+1", "above_valence_band_eV": 1.04, "below_conduction_band_eV": 0.15, "kind": "shallow donor"}, {"charges": "+1/0", "above_valence_band_eV": 1.15, "below_conduction_band_eV": 0.04, "kind": "shallow donor"}]}, "structure": {"cell": {"a": 3.443, "c": 5.131}, "sites": [["Al", "2g", 0, 0.5, 0.1885], ["C", "1a", 0, 0, 0], ["S", "1c", 0.5, 0.5, 0.5]], "relaxed_in": "r²SCAN", "starting_structure": "a calculated one from the Open Quantum Materials Database"}, "ground_state": {"method": "r²SCAN", "program": "our DFT code", "energy_above_hull_meV_per_atom": 48, "magnetic_order": "none"}, "notes_on_the_results": {"notes": ["VASP then ran HSE06 on two of the defect's structures and on the perfect cell, with the atoms held. Those are the states that were stable in r²SCAN or might become so, and the hybrid hasn't tested any other charge. The valence-band top is the perfect cell's highest level, moved by r²SCAN's step from its k-point to the true top, and the gap of 1.2 eV is HSE06's by our DFT code.", "As the Fermi level rises through the gap, the defect's charge goes from +2 to +1, then 0. (+2/+1) is shallow: no deeper state of its electron was found, and a hydrogen-like model with a calculated band mass of 0.28 free-electron masses binds it by roughly 0.15 eV. (+1/0) is shallow: no deeper state of its electron was found, and a hydrogen-like model with a calculated band mass of 0.28 free-electron masses binds it by roughly 0.039 eV. No negative state was found to be stable in the gap.", "Counting from the valence-band top, the study from r²SCAN's energies, in the same gap, has (+2/+1) shallow, about 0.15 eV from the conduction-band bottom by a hydrogen-like model; (+1/0) shallow, about 0.039 eV from the conduction-band bottom by a hydrogen-like model.", "At a charge of +2, it has 4 Al at 2.37 Å, where C had 4 Al at 1.97 Å.", "In HSE06 some of the charge is in a band at a charge of +1, so that state is left out.", "No run was made at a negative charge, since the search stops where PBEsol shows no level of the defect's own for more electrons, so such a state isn't ruled out.", "These further numbers aren't settled. A state at a charge of +1 isn't counted, since some of the charge is in a band. If it is counted, then by HSE06's own states, at +2 and +1, (+2/+1) lies 0.18 eV inside the conduction band. The energy of so spread an electron depends on the cell. At its one k-point, the perfect crystal's lowest empty level lies 0.82 eV above the conduction-band bottom, and the electron gains up to 0.13 eV by exchange with itself.", "The remaining notes are on the crystal's structure and ground state.", "The crystal lies 48 meV per atom above another structure of this formula, one from OQMD in space group I-42d.", "At its size, the gap in r²SCAN is typically 20 to 40% too narrow, by our tests, and can be under half the real one."], "on_the_method": {"known_error": "This sort of defect wasn't checked systematically, but donors' levels deeper than 0.1 eV were 0.3 eV from measured ones on average, and anion vacancies' 0.5 eV."}}, "run_times": {"this_property": ["Our DFT code, r²SCAN single point (4 atoms, 150 k-points): 5 s on 4 vCPUs (Intel Xeon).", "Our DFT code, HSE06 single point with band energies (4 atoms, 256 k-points, bands at 1 k-point): 13 s on 16 vCPUs (Intel Xeon).", "Our DFT code, r²SCAN single point with band energies (4 atoms, 432 k-points, bands at 4 k-points): 8 s on 4 vCPUs (Intel Xeon).", "Our DFT code, r²SCAN DFPT Γ-point phonons, permittivity and Born charges with their ground state (4 atoms, 256 k-points, further k-points of its own for the field's response): 20 s on 4 vCPUs (AMD EPYC).", "pydefect, finite-size charge corrections, 8 runs: 2 to 4 s each on 4 vCPUs, summing to 22 s.", "Its runs, timed or not, include those on the perfect crystal, and the semilocal search for the defect's structures."]}}